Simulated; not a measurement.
{"formula": "W3Al8", "space_group": "C2/m", "property": "surface energy and work function", "of": {"face": "(1 1 3)", "termination": "W, with WAl8 at 0.15 Å beneath it as cut"}, "method": {"name": "r²SCAN on a slab", "program": "dft", "known_error": "In our r²SCAN tests, work functions were 0.2 eV too low on average and up to 0.7 (37 faces of 16 crystals), and five elements' mean surface energies within 21% of measurement; compounds' are untested."}, "notes": ["The surface stress is rough: in our test on one face of a metal, it went from 0.8 to 1.9 N/m with the mesh and the thickness.", "The cut breaks 22.2 Al–Al (2.65 to 2.92 Å), 22.2 W–Al (2.56 to 2.96 Å) and 1.4 W–W (3.30 Å) bonds per nm², for the two new faces together.", "The slab is bare and stoichiometric. A learned potential (PET-OMat) chose its cut and starting positions, from which r²SCAN relaxed it. A reconstruction may have been missed, and no other thickness was tried.", "The values leave out spin–orbit coupling."], "structure": {"cell": {"a": 9.111, "b": 3.659, "c": 10.019, "beta": 101}, "sites": [["W", "2a", 0, 0, 0], ["W", "4i", 0.0947, 0, 0.6575], ["Al", "4i", 0.1859, 0, 0.2765], ["Al", "4i", 0.2722, 0, 0.91], ["Al", "4i", 0.367, 0, 0.5429], ["Al", "4i", 0.4609, 0, 0.1802]], "relaxed_in": "r²SCAN", "starting_structure": "a calculated one, made by putting other elements into a structure from the Materials Project or the Crystallography Open Database and relaxing it with the learned potential PET-OMat", "slab": {"atoms": 55, "thickness_A": 11.4, "surface_cell": {"a": 4.91, "b": 14.86, "gamma": 81.0}}}, "values": {"surface_energy_J_per_m2": 1.74, "work_function_eV": 4.47, "tensile_surface_stress_averaged_over_directions_N_per_m": 2.3, "outer_atoms_move_out_from_slab_middle_A": {"W": -0.54}}, "ground_state": {"method": "r²SCAN", "program": "dft", "energy_above_hull_meV_per_atom": 0, "magnetic_order": "none"}, "run_times": {"this_property": ["The learned potential PET-OMat, first guess at the structure, which DFT may not use (11 atoms): 10 s on 4 vCPUs (AMD EPYC).", "The learned potential PET-OMat, screening and relaxations of candidate slabs, 3 runs (at most 112 atoms): from 32 s (1 face) to 2.7 min (19 faces) on 16 vCPUs, summing to 3.9 min.", "r²SCAN relaxation in a fixed cell, 3 runs (55 atoms, cell with vacuum): from 44 s (24 k-points, 6 steps) to 57 s (20 k-points, 7 steps) on 16 vCPUs, summing to 2.5 min.", "r²SCAN single point, 4 runs: from 28 s (11 atoms, 1,395 k-points) to 55 s (55 atoms, 48 k-points, cell with vacuum) on 16 vCPUs, summing to 3.0 min.", "r²SCAN single point, 2 runs (11 atoms): 56 s (1,392 k-points) and 95 s (1,440 k-points) on 4 vCPUs (AMD EPYC).", "Together these used 2.7 vCPU-hours.", "These runs were for 3 cuts of its faces together."]}}